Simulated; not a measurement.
{"formula": "NaCaPS4", "space_group": "P2_1/m", "property": "band gap", "method": {"name": "HSE06, without phonons or spin–orbit coupling, but for the values that name the coupling", "program": "dft", "known_error": "In our tests on 150 semiconductors to which it gave 1 to 4 eV, HSE06 missed the measured gap by 0.3 eV on average, and was up to about 1 eV too narrow in ionic ones."}, "notes": ["Coordinates of k are in the reciprocal axes of the conventional cell."], "values": {"band_gap_eV": 3.53, "gap_type": "indirect", "valence_top_at": "Γ", "conduction_bottom_at": "zone-boundary point k = (0.5, 0, 0)", "least_direct_gap_eV": 3.66, "least_direct_gap_at": "Γ", "band_gap_with_spin_orbit_eV": 3.53}, "structure": {"cell": {"a": 6.461, "b": 6.564, "c": 7.938, "beta": 105.6}, "sites": [["Na", "2e", 0.2316, 0.25, 0.052], ["Ca", "2e", 0.2309, 0.25, 0.553], ["P", "2e", 0.7759, 0.25, 0.6937], ["S", "2e", 0.5816, 0.25, 0.8559], ["S", "2e", 0.6107, 0.25, 0.4358], ["S", "4f", 0.0185, 0.5051, 0.2579]], "relaxed_in": "r²SCAN", "starting_structure": "a calculated one from the Alexandria database"}, "ground_state": {"method": "r²SCAN", "program": "dft", "energy_above_hull_meV_per_atom": 0, "band_gap_eV": 2.86, "magnetic_order": "none"}, "notes_on_the_results": {"notes": ["Spin–orbit coupling doesn't change the gap in r²SCAN on this structure, and so is taken not to change HSE06's."]}, "run_times": {"this_property": ["HSE06 single point with band energies (14 atoms, 30 k-points, bands at 6 k-points): 15 s on 16 vCPUs (Intel Xeon).", "r²SCAN+SOC single point with band energies (14 atoms, 30 k-points, with a search for the band edges over many further k-points): 8 s on 16 vCPUs (AMD EPYC).", "Together these used 6.1 vCPU-minutes.", "Of these, the runs added for a study of the band edges with spin–orbit coupling (methods run: r²SCAN+SOC) used 2.1 vCPU-minutes.", "A calculation may also rest on runs that weren't added for it."]}}